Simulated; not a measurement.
{"step": "H2O* → OH* + H*", "covered_by": "O*, 18 in the cell, or 14.5 a nm²", "face": "tetragonal MoSi₂(112)", "about": "Part of a network of reactions for the thermal atomic layer deposition of MoSi2 on itself. The slab was cut from the crystal at rev-vdW-DF2's lattice (a = 3.215, c = 7.867 Å), and is 8.3 Å thick, with its lowest 57% of atoms held and Si outermost. In rev-vdW-DF2 it had the lowest surface energy of 19 endings of 9 low-index faces that aren't polar, each in its smallest cell, at chemical potentials midway between those of the film's equilibria with its two neighbouring solids. In rev-vdW-DF2's tests of this slab with Cl, CO and an adatom, a finer k-mesh than the energies' moved an energy of adsorption by up to 0.02 eV (1.8%), a wider cell (where the site was the same) by 0.03 eV (2.3%), and more held layers by 0.09 eV (7.4%), where the percentages are of those energies' mean size. Its outer atoms shift off their symmetric places, in patterns that lie within 0.02 eV a cell of one another. The film is taken to be this form of the crystal, though it may grow in another, or be amorphous.", "method": "Plane-wave PAW DFT in our DFT code. rev-vdW-DF2 made the structures and vibrations, from starts that learned potentials proposed, and r²SCAN+rVV10, optB88-vdW and RPBE are single points on those structures. optB88-vdW is close kin to rev-vdW-DF2, so their agreement shows little. RPBE has no dispersion, so it binds large fragments too weakly, to the slab and to each other. A star marks what is adsorbed. Energies are electronic, with no zero-point energy unless they say so. PET-MAD ran with D3 dispersion. The slab is Mo24Si60, with its lowest 48 atoms held, in a cell of 1.24 nm² by 25 Å, with a dipole correction. Its k-mesh is 2×2 shifted for structures and 3×3 for energies, which are extrapolated from a Gaussian smearing of 0.2 eV. Each energy had a search for lower electronic states. rev-vdW-DF2's also tested for a magnet, and the other methods have spin only where it found one. In a bond or a structure the slab's atoms are marked (s) and the layer's (l), and z is from the slab's highest atom under the layer alone. Atoms count as bonded within 1.22 times the sum of their covalent radii plus 0.1 Å, and hollows of different stacking aren't told apart. Wavenumbers are with the slab held still, so by the reduced mass the stretch of a bond to one of its atoms is too low, by up to about half where that atom is much the lighter. The layer is held still too, so the stretch of a heavy atom's bond to one of its light atoms can be several times too low. The layer's copies are spectators, and whatever the equation names is added to them. Every structure has that same count, which stay whole on the slab but are arranged anew, and its energy is taken against the layer alone, as its own search arranged it, which needn't be the lowest way. What is added can squeeze the spectators into the rest of a small cell, which can cost more than on a wide face at this coverage. Only a metal atom that is added, bare or in a complex, may bond to spectators, and not if one of its ligands is their like. Any other bond to one counts as another species, and so as another step. Whether such a layer would form, or last at a process's temperature, isn't tested here. Each reactant and product is at its lowest found, in a cell of its own with the whole layer.", "the_layer_alone_in_rev-vdW-DF2": {"copies_by_their_bonds": {"O to 2 Si": 11, "O to 1 Mo and 2 Si": 6, "O to 1 Mo and 1 Si": 1}, "it_rebuilds_the_face": "It moves atoms of the slab by up to about 1.6 Å."}, "search": "The learned potential PET-MAD began 18 scans and 40 guesses with the bonds half made, tried tops in 64 further arrangements of the spectators, and refined the lowest. DFT tried 3 of its lowest paths, and a lower one may exist. Moves between sites, of the spectators too, are taken to be faster than the step.", "known_errors": ["Against 15 barriers of small molecules on Ru, Rh, Ir and NiAl, derived from measurements (three are those of functionals that match molecular beams, one of them RPBE), the mean absolute error was 0.41 eV (46% of the mean size) in rev-vdW-DF2, 0.50 (55%) in r²SCAN+rVV10, 0.35 (39%) in optB88-vdW and 0.16 (18%) in RPBE. On average rev-vdW-DF2 put the 7 from the gas 0.56 eV (77%) too low, the 5 splittings on the surface 0.29 eV (31%) too low and the 3 recombinations 0.28 eV (22%) too high. In rev-vdW-DF2, 29 differences between them of over 0.2 eV (0.87 on average) were 58% off, and 86% had the right sign. So rev-vdW-DF2 missed our pass mark (0.2 eV and 25%, with differences under 50% off and 85% right in sign). RPBE met it. Trends between faces are barely tested. No measured case had a halogen, a precursor or a large ligand, or was on Mo or a silicide.", "That check is of clean faces. Among spectators only two values were checked, water's binding among O on Ru and CO's barrier to burning among O on Rh (with 0.44 of a layer, against the measured 0.5), and the mean absolute error was 0.18 eV (20% of the mean size) in rev-vdW-DF2, 0.33 (37%) in r²SCAN+rVV10, 0.18 (21%) in optB88-vdW and 0.27 (30%) in RPBE. These are too few for a pass.", "A lower arrangement may exist. A fragment that is no step's reactant has seldom had such a start.", "Of 161 random states and tops on covered faces, a search twice as long from another seed found one lower by over 0.1 eV for 29 (18%), by 1.12 eV at most, and only a higher one for 25. It found one for 1 of the 2 that had none.", "In 14 random cases with no spin in the narrower cells, VASP's r²SCAN+rVV10 gave the saddles' heights over their two ends within 0.008 eV of this program's on average (1.0% of their mean size), and 0.04 eV at worst."], "outcome": "The top is a saddle that was converged on DFT's forces, with a negative curvature along its mode. DFT relaxations from its two sides gave the structures before and after it. Those could stop at 0.05 eV/Å, so either may be a shelf and no true minimum.", "top_above_the_reactants_eV": {"covered": {"rev-vdW-DF2": 1.54, "r²SCAN+rVV10": 1.4, "optB88-vdW": 1.5, "RPBE": 1.39, "range": "0.15 eV, 10% of their mean size (0.14 eV without RPBE)"}, "clean": {"rev-vdW-DF2": 0.4, "r²SCAN+rVV10": 0.43, "optB88-vdW": 0.4, "RPBE": 0.49}}, "top_above_the_free_molecule_eV": {"covered": {"rev-vdW-DF2": 0.26, "r²SCAN+rVV10": -0.01, "optB88-vdW": 0.18, "RPBE": 0.73, "range": "0.74 eV, 251% of their mean size (0.27 eV without RPBE)", "signs": "too near zero to tell"}, "clean": {"rev-vdW-DF2": -0.04, "r²SCAN+rVV10": -0.13, "optB88-vdW": -0.02, "RPBE": 0.36}}, "top_above_the_products_eV": {"covered": {"r²SCAN+rVV10": 1.67, "optB88-vdW": 2.03, "RPBE": 1.75}, "clean": {"rev-vdW-DF2": 1.82, "r²SCAN+rVV10": 1.97, "optB88-vdW": 1.92, "RPBE": 1.92}}, "reaction_energy_eV": {"covered": {"r²SCAN+rVV10": -0.27, "optB88-vdW": -0.53, "RPBE": -0.36, "signs": "agree"}, "clean": {"rev-vdW-DF2": -1.42, "r²SCAN+rVV10": -1.54, "optB88-vdW": -1.52, "RPBE": -1.43}}, "rise_of_the_top_from_the_clean_face_eV": {"rev-vdW-DF2": 0.3, "r²SCAN+rVV10": 0.11, "optB88-vdW": 0.19, "RPBE": 0.37, "range": "0.26 eV, 107% of their mean size (0.19 eV without RPBE)", "signs": "agree"}, "rates": {"about": "By transition-state theory, at kT/h over the highest in free energy of the top and the two sides, with no tunnelling, diffusion or count of equivalent paths. Where two fragments meet, a constant is per site, and is to be multiplied by both coverages. The adsorbate's atoms vibrate harmonically on a rigid slab, with imaginary modes and those under 50 cm⁻¹ raised to that, which understates the entropy of what is loosely bound. They leave out the layer's own vibrations and the entropy of its arrangements.", "°C": [200, 300, 400], "forward": {"rev-vdW-DF2_zero_point_change_to_the_top_eV": -0.17, "rev-vdW-DF2_prefactor_over_the_top_at_300_°C_per_s": "1.2e+13", "log10_rate_constant_per_s": {"rev-vdW-DF2": [-1.7, 1.0, 2.8], "r²SCAN+rVV10": [-0.2, 2.2, 3.9], "optB88-vdW": [-1.2, 1.4, 3.2], "RPBE": [0.0, 2.3, 4.0], "range": [1.7, 1.3, 1.2], "range_without_RPBE": [1.5, 1.2, 1.1]}}, "backward": {"rev-vdW-DF2_zero_point_change_to_the_top_eV": -0.08, "rev-vdW-DF2_prefactor_over_the_top_at_300_°C_per_s": "4.6e+12", "log10_rate_constant_per_s": {"rev-vdW-DF2": [-6.4, -3.1, -0.7], "r²SCAN+rVV10": [-4.3, -1.3, 0.8], "optB88-vdW": [-8.2, -4.5, -1.9], "RPBE": [-5.1, -2.0, 0.2], "range": [3.9, 3.2, 2.7], "range_without_RPBE": [3.9, 3.2, 2.7]}}, "from_the_gas": {"about": "Of an ideal gas that is trapped at every collision, and then either leaves or takes this step, on 15 sites a nm². It assumes a free way to where the path begins, which may be a ready hole in the layer, so the real chance may be orders of magnitude lower.", "collisions_per_site_and_s_at_10_Pa": [19000.0, 17000.0, 16000.0], "log10_chance_per_collision_if_the_way_in_is_free": {"rev-vdW-DF2": [-5.5, -5.1, -4.8], "r²SCAN+rVV10": [-2.6, -2.7, -2.8], "optB88-vdW": [-4.6, -4.4, -4.2], "RPBE": [-10.6, -9.3, -8.4], "range": [8.0, 6.6, 5.6], "range_without_RPBE": [2.9, 2.4, 2.0]}}}, "in_rev-vdW-DF2": {"apart": {"H2O*": "O to 1 Si", "H*": "H to 1 Mo and 1 Si", "OH*": "O to 1 Si"}, "along_the_path": {"before": {"eV_against_the_top_on_the_structures_mesh": -0.43, "parting_O1–H3_Å": 0.99, "bonded": "O to 1 Mo"}, "top": {"eV_against_the_top_on_the_structures_mesh": 0.0, "parting_O1–H3_Å": 1.18, "bonded": "O to 1 Mo and 1 Si; H to 1 Mo"}, "after": {"eV_against_the_top_on_the_structures_mesh": -1.44, "parting_O1–H3_Å": 2.33, "bonded": "O to 1 Mo and 1 Si; H to 1 Mo and 1 Si"}}, "at_the_top": {"bonds_to_the_slab_Å": {"O1–Mo(s)": [2.48], "H3–Mo(s)": [2.08]}, "own_bonds_Å": {"O1–H2": 0.99, "O1–H3": 1.18}, "bader_charge_e": -0.31, "bader_charges_e": {"O1": -1.25, "H2": 0.63}, "work_function_eV": {"the_layer_alone": 6.2, "with_it": 6.01}, "wavenumbers_cm-1": "973i 204 323 430 519 830 954 1373 3503", "to_the_nearest_spectators_Å": ["H3–O(l) 2.57", "O1–O(l) 2.58", "O1–O(l) 3.02"], "structure_Å": "O1 0.00 0.00 -0.65; H2 -0.03 0.09 0.33; H3 -0.74 -0.82 -1.09; Mo(s) -1.82 0.52 -2.26; Si(s) 1.64 -0.30 -1.49; O(l) -2.67 -1.56 0.43; O(l) 2.43 -0.59 -0.02; O(l) 1.66 2.19 0.58"}}, "doubts": ["The barrier to getting through the layer from the gas has no estimate here, and may be what limits this step."], "notes_on_the_results": {"doubts": ["H2O*, with the layer, moves an atom of the slab by about 1.65 Å, so it doesn't simply lie on the face as that was cut.", "H*, with the layer, moves an atom of the slab by about 2.07 Å, so it doesn't simply lie on the face as that was cut.", "OH*, with the layer, moves an atom of the slab by about 1.6 Å, so it doesn't simply lie on the face as that was cut.", "The top, with the layer, moves an atom of the slab by about 1.75 Å, so it doesn't simply lie on the face as that was cut."]}, "run_times": ["a search for a fragment's layers with the learned potential PET-MAD (105 atoms): 2,355 s on 16 vCPUs (AMD EPYC).", "anneals by molecular dynamics, and relaxations with a learned potential, and not DFT (102 atoms): 101 s on one shared H100.", "relaxations with a learned potential, and not DFT (102 atoms): 1 s on one shared H100.", "rev-vdW-DF2 relaxation of a slab in our DFT code, 4 runs (102 atoms): 59 to 245 s each on 16 vCPUs (AMD EPYC, Intel Xeon).", "rev-vdW-DF2 single point on a slab in our DFT code, with a search for lower electronic states, 3 runs (102 to 105 atoms): 22 to 301 s each on 16 vCPUs (AMD EPYC).", "a search for a fragment's poses with the learned potential PET-MAD (87 atoms): 228 s on 16 vCPUs (AMD EPYC).", "a search for a step's saddles with the learned potential PET-MAD, 2 runs (87 to 105 atoms): 532 to 3,056 s each on 16 vCPUs (AMD EPYC, Intel Xeon).", "a search for a fragment's poses among spectators with the learned potential PET-MAD (105 atoms): 782 s on 16 vCPUs (AMD EPYC).", "rev-vdW-DF2 search for a saddle and its ends in our DFT code, with the learned potential PET-MAD choosing the steps (105 atoms): 777 s on 16 vCPUs (AMD EPYC).", "r²SCAN+rVV10 single point on a slab in our DFT code, with a search for lower electronic states, 2 runs (102 to 105 atoms): 142 to 172 s each on 16 vCPUs (AMD EPYC).", "optB88-vdW single point on a slab in our DFT code, with a search for lower electronic states, 2 runs (102 to 105 atoms): 37 to 67 s each on 16 vCPUs (AMD EPYC, Intel Xeon).", "RPBE single point on a slab in our DFT code, with a search for lower electronic states, 2 runs (102 to 105 atoms): 32 s each on 16 vCPUs (AMD EPYC).", "rev-vdW-DF2 force constants of an adsorbate by finite differences in our DFT code (105 atoms): 230 s on 16 vCPUs (AMD EPYC)."]}